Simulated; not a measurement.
{"formula": "VS2", "space_group": "P6_3/mmc", "property": "band gap and magnetic moments under pressure", "method": {"name": "r²SCAN+rVV10, from cells of slightly less and more volume with the shape and atoms relaxed, at 0 K", "program": "dft", "known_error": "In our tests of r²SCAN on nine mostly stiff crystals without moments, the gap's dE/d ln V was on average 1.0 eV from the measured one and its dE/dP 7 meV per GPa, though a soft crystal's error per GPa can be many times that, and those tests say nothing of a magnet's slopes."}, "notes": ["Its molecules, chains or layers are only weakly bound to one another, so the modulus, and any slope per GPa, is rough.", "The remaining notes are on the crystal's structure and ground state.", "r²SCAN+rVV10 can choose the wrong magnetic order, or give one to a crystal that really has none."], "caution": "Some of these results are doubtful; see the notes after them.", "values": {"gap_slope_with_pressure_meV_per_GPa": -91.3, "gap_slope_with_log_volume_eV": 3.23, "least_direct_gap_slope_with_log_volume_eV": -0.87, "log_moment_slope_with_log_volume": 0.37, "hydrostatic_bulk_modulus_GPa": 35.3}, "structure": {"cell": {"a": 3.174, "c": 12.196}, "sites": [["V", "2c", "1/3", "2/3", 0.25], ["S", "4f", "1/3", "2/3", 0.6286]], "relaxed_in": "r²SCAN+rVV10", "starting_structure": "a calculated one from the Alexandria database"}, "ground_state": {"method": "r²SCAN+rVV10", "program": "dft", "energy_above_hull_meV_per_atom": 14, "band_gap_eV": 0.12, "magnetic_order": "antiferromagnetic"}, "notes_on_the_results": {"notes": ["With 1% less and more volume (steps of 0.01 in ln V), and the shape and atoms relaxed, in the same magnetic order, the pressure changes by +0.37 and −0.34 GPa, which is a bulk modulus of 35.3 GPa. Each 1% of volume changes a by 0.12% and c by 0.77%.", "The r²SCAN+rVV10 gap changes by −33 meV when squeezed and by +31 meV when stretched, so dE/d ln V is 3.23 eV and dE/dP is −91.3 meV per GPa.", "The least direct gap changes by +9 meV when squeezed and by −9 meV when stretched, so its dE/d ln V is −0.87 eV and its dE/dP is 24.6 meV per GPa.", "The integral of the spin density's size, which is 0.45 μB per atom, changes by −0.39% when squeezed and by +0.35% when stretched, so d ln m/d ln V is 0.37.", "A slope of under 1 eV in the volume is within the method's error, so even its sign is unsure.", "The remaining notes are on the crystal's structure and ground state.", "Calculated moments can open a gap as narrow as this crystal's in one that is really a metal, as r²SCAN's do in TaSe₂, though a real gap may also be wider."]}, "run_times": {"this_property": ["r²SCAN+rVV10 relaxation in a fixed cell, 5 runs (6 atoms, 432 k-points, spin-polarised): from 7 s (1 step) to 14 s (3 steps) on 16 vCPUs (AMD EPYC), summing to 51 s.", "r²SCAN+rVV10 single point with band energies, 3 runs (6 atoms, 432 k-points, bands at 127 k-points, spin-polarised): 10 s each on 16 vCPUs (AMD EPYC), summing to 30 s.", "Together these used 22 vCPU-minutes."]}}